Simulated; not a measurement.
{"formula": "YTiIrO6", "space_group": "C2/c", "property": "refractive index and optical absorption", "method": {"name": "r²SCAN by independent particles, moved to HSE06's gap, without excitons, local fields, phonons or spin–orbit coupling", "program": "dft", "known_error": "We have no test on magnets, and in our tests on 54 other crystals with direct gaps over 1.2 eV, it missed the refractive index measured below the gap by 3% on average."}, "notes": ["Spin–orbit coupling, which is left out, may change the gap and this spectrum.", "The onsets share the error of HSE06's gap. In our one test on a magnet of a 4d or 5d metal HSE06's gap was about 2 eV wider than the measured one, and in 44 magnetic insulators of 3d metals it missed by 0.7 eV on average.", "Coordinates of k are in the reciprocal axes of the conventional cell.", "The remaining notes are on the crystal's structure and ground state.", "The magnetic orders were compared without spin–orbit coupling, which is strong on Ir, and can change which is lowest.", "r²SCAN can choose the wrong magnetic order, or give one to a crystal that really has none."], "caution": "Some of these results are doubtful; see the notes after them.", "values": {"refractive_index_at_long_wavelengths": 2.58, "electronic_permittivity": 6.73, "refractive_index_at_589_nm": 1.75, "refractive_index_at_589_nm_by_polarisation": {"along b": 0.39, "at 7° from a": 1.7, "nearly perpendicular to the ab plane": 3.17}, "birefringence_at_long_wavelengths": 0.53, "birefringence_at_589_nm": 2.776, "abbe_number": null, "onset_of_direct_absorption_at_1_per_μm_eV": 1.71, "onset_above_band_gap_eV": 0.12, "onset_of_direct_absorption_at_10_per_μm_eV": 1.73, "direct_absorption_at_589_nm_per_μm": 19, "efficiency_of_an_ideal_solar_cell_0.5_μm_thick_by_direct_absorption_percent": 25.3}, "structure": {"cell": {"a": 5.071, "b": 8.853, "c": 9.848, "beta": 91.01}, "sites": [["Y", "4a", 0, 0, 0], ["Ti", "4e", 0, 0.3454, 0.25], ["Ir", "4e", 0, 0.6651, 0.25], ["O", "8f", 0.1398, 0.4994, 0.1351], ["O", "8f", 0.1779, 0.1758, 0.6425], ["O", "8f", 0.1813, 0.1772, 0.1437]], "relaxed_in": "r²SCAN", "starting_structure": "a calculated one from the Alexandria database"}, "ground_state": {"method": "r²SCAN", "program": "dft", "energy_above_hull_meV_per_atom": 64, "magnetic_order": "antiferromagnetic"}, "notes_on_the_results": {"notes": ["Every transition is moved up by 1.20 eV, which makes the least direct gap 1.71 eV, as in HSE06. The band gap in HSE06 is 1.59 eV, and without phonons nothing is absorbed between the two.", "The transition across r²SCAN's least direct gap, at a point near k = (0.51, 0, −0.43), is weak: its Kane energy 2|p|²/m is 0.09 eV, as a mean over polarisations. No transition at that point up to 3.0 eV higher has a mean Kane energy of 1 eV. But absorption is strong just above that gap, so the transition across the least direct gap doesn't describe the edge.", "The polarisations' onsets lie close together: their spread, from where one reaches 1 per μm to where all do, is 0.03 eV.", "Up to 9 eV, the mean ε₂, smoothed by 0.1 eV, has peaks of 10 at 1.8 eV, 5.2 at 4.3 eV, 4.5 at 6.1 eV and 6.4 at 8.4 eV.", "Light of 589 nm lies above the direct gap, so the index there is the real part of a complex one, which we haven't tested and which can change fast with the wavelength. The mean index doesn't rise from 656 nm to 486, where it is 2.34 and 2.21, so it has no Abbe number.", "The mean indices, the absorption, its onsets and the efficiency are from n and k averaged over the three principal polarisations, whose permittivities are the eigenvalues of the complex tensor. The electronic permittivity is the mean of those eigenvalues in the static limit, and so needn't be the mean index squared. At 589 nm the three polarisations have indices of 0.39, 1.70 and 3.17, and coefficients 4πk/λ of 13, 31 and 11 per μm. Where the polarisations differ much, a real film or powder can be far from their mean, depending on its grains' size and orientation. Strong transitions at lower photon energies push at least one polarisation's ε₁ near or below zero there. Local fields and those transitions' lifetimes would move and weaken that resonance, so the values at this wavelength are only rough.", "Sunlight (AM1.5G) offers 25.8 mA/cm² above the band gap of 1.59 eV, of which a film 500 nm thick on a mirror, with no reflection at its front, absorbs 21.3 by direct transitions. With only the radiative loss of a perfect absorber with that gap, a film's efficiency would be 25.3%. That is as uncertain as the absorption near the edge.", "The shift exceeds the gap that it corrects, so the strength of the absorption near the edge is uncertain. Where that absorption is strong, the index is uncertain too, even at long wavelengths. In a magnet one shift for all transitions is crude, and those within an ion's own shell, which colour many such crystals, are missing. If p, d or f levels of Ir form a band edge, spin–orbit coupling mixes them, which can brighten a weak or forbidden transition, though not one that parity forbids.", "HSE06 can hold up moments and open a false gap in a compound of a 4d or 5d metal that is really a metal, as many ruthenates and molybdates are.", "The remaining notes are on the crystal's structure and ground state.", "The crystal's relaxation began in space group P-31c with 18 atoms in the primitive cell, and didn't keep that symmetry.", "Without a U, the gap in r²SCAN of a compound with moments on an open d shell can be several times too narrow.", "By the formula's charges, its Ir has four 5d electrons, and in an octahedron spin–orbit coupling usually leaves such an ion with no moment (J = 0). So the real crystal may well have no moments on Ir, and no order of them. In our tests K₂OsBr₆ and Ba₂YIrO₆ kept their moments even with the coupling, though both are really non-magnetic (Warzanowski et al., doi:10.1103/PhysRevB.108.125120, 2023; and Hammerath et al., arXiv:1707.06027, 2017)."]}, "run_times": {"this_property": ["HSE06 single point with band energies (18 atoms, 32 k-points, bands at 3 k-points, spin-polarised): 63 s on 16 vCPUs (AMD EPYC).", "r²SCAN single point with independent-particle optics (18 atoms, 180 k-points, 90-point k-mesh for the optics, 156 bands, k·p interpolation between the k-points, spin-polarised): 58 s on 16 vCPUs (AMD EPYC).", "r²SCAN single point with independent-particle optics (18 atoms, 180 k-points, 1 k-point for the optics, 53 empty bands, spin-polarised): 58 s on 16 vCPUs (AMD EPYC).", "Together these used 48 vCPU-minutes."]}}